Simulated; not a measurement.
{"formula": "HfAl2", "space_group": "P6_3/mmc", "property": "relaxed structure and ground state", "method": {"name": "optB88-vdW", "program": "VASP 6.6.1", "in_general": "The crystal is relaxed with density functional theory in VASP, a plane-wave PAW code, using optB88-vdW, a nonlocal van der Waals functional, with spin. DFT starts from a learned potential's guess (PET-MAD or PET-OMat) where that lies near the starting structure, and from the starting structure too where the guess goes far. A few collinear magnetic orders are tried wherever a moment survives, and the relaxation keeps the starting symmetry unless such an order lowers it. All this is at 0 K, for perfectly ordered crystals, without zero-point energy, spin–orbit coupling or a Hubbard U. VASP gives the energies, forces and stresses, and our own optimiser moves the atoms and the cell, with the stress corrected for the finite cutoff."}, "structure": {"cell": {"a": 5.24, "c": 8.691}, "sites": [["Hf", "4f", "1/3", "2/3", 0.0643], ["Al", "2a", 0, 0, 0], ["Al", "6h", 0.8291, 0.6582, 0.25]], "relaxed_in": "optB88-vdW", "starting_structure": "a calculated one from the Materials Project", "before_relaxation": {"space_group": "P6_3/mmc", "cell": {"a": 5.221, "c": 8.656}, "sites": [["Hf", "4f", "1/3", "2/3", 0.0648], ["Al", "2a", 0, 0, 0], ["Al", "6h", 0.8293, 0.6586, 0.25]]}}, "values": {"volume_Å3_per_atom": 17.22, "density_g_per_cm3": 7.47, "formation_energy_eV_per_atom": -0.433, "band_gap_eV": 0.0, "magnetic_order": "none"}, "notes_on_the_results": {"notes": ["Relaxed HfAl₂: space group P6_3/mmc, 12 atoms in the primitive cell, 17.22 Å³ per atom, 7.47 g/cm³", "Neighbours: Hf has 12 Al (9 at 3.08 and 3 at 3.10 Å) and 4 Hf at 3.23 Å. Al1 has 6 Al at 2.67 Å and 6 Hf at 3.08 Å [icosahedron]. Al2 has 6 Al (2 at 2.55, 2 at 2.67 and 2 at 2.69 Å) and 6 Hf (4 at 3.08 and 2 at 3.10 Å) [icosahedron].", "Formation energy: −0.433 eV per atom, from hcp Hf (space group P6_3/mmc) and fcc Al (space group Fm-3m).", "Magnetism: no moments. No lower state came from starting with parallel spins.", "Band gap (optB88-vdW): none, so it is a metal. The density of states at the Fermi level, averaged over about 0.1 eV, is 0.33 per eV per atom."]}, "run_times": {"this_calculation": ["VASP, optB88-vdW single point, 4 runs (12 atoms): from 61 s (320 k-points) to 1.9 min (48 k-points, spin-polarised, light settings) on 16 vCPUs, summing to 5.4 min.", "The learned potential PET-OMat, finite-difference Hessian to precondition DFT's relaxation, 2 runs (12 atoms): 10 to 11 s each on 4 vCPUs (AMD EPYC).", "VASP, optB88-vdW relaxation, 2 runs (12 atoms): 2.3 min (320 k-points, 3 steps) and 2.4 min (144 k-points, 4 steps) on 16 vCPUs (Intel Xeon).", "VASP, optB88-vdW single point with band energies (12 atoms, 320 k-points, bands at 292 k-points): 4.7 min on 16 vCPUs (Intel Xeon).", "Together these used 4.0 vCPU-hours."]}}